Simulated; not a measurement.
{"formula": "ScMnRu2C", "space_group": "P4/mmm", "property": "altermagnetism and spin splitting", "method": {"name": "r²SCAN", "program": "dft", "known_error": "Its classing of a given order agreed with a second analysis for all 137 antiferromagnets in our tests, so it is as sure as the calculated order and structure."}, "notes": ["The remaining notes are on the crystal's structure and ground state.", "r²SCAN can give a metal moments that are too large, or that the real one lacks, and can choose the wrong order."], "values": {"is_altermagnet": false, "largest_spin_moment_within_a_sphere_μB": 2.73}, "structure": {"cell": {"a": 4.117, "c": 3.886}, "sites": [["Sc", "1a", 0, 0, 0], ["Mn", "1c", 0.5, 0.5, 0], ["Ru", "2e", 0, 0.5, 0.5], ["C", "1d", 0.5, 0.5, 0.5]], "relaxed_in": "r²SCAN", "starting_structure": "a calculated one from the Alexandria database"}, "ground_state": {"method": "r²SCAN", "program": "dft", "energy_above_hull_meV_per_atom": 15, "magnetic_order": "antiferromagnetic"}, "notes_on_the_results": {"notes": ["In the calculated order, spins are parallel out to 3.89 Å, and opposed in all of the Mn–Mn pairs at 4.12 Å and in all at 5.66 Å. The real crystal's pattern can be another.", "It isn't an altermagnet, since a translation takes one spin's atoms to the other's, which makes the two spins' bands the same at every k-point. None of the orders that were searched is one."]}}